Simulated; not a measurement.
{"fragment": "Me-amd", "formula": "C4H9N2", "abbreviations": {"Me-amd": "N,N'-dimethylacetamidinate, C4H9N2"}, "face": "CoSi₂(111)", "about": "Part of a network of reactions for the thermal atomic layer deposition of CoSi2 on itself. The slab was cut from the crystal at rev-vdW-DF2's lattice (a = 5.349 Å), and is 10.7 Å thick, with its lowest 50% of atoms held and Si outermost. In rev-vdW-DF2 it had the lowest surface energy of 18 endings of 9 low-index faces that aren't polar, each in its smallest cell, at chemical potentials midway between those of the film's equilibria with its two neighbouring solids. In rev-vdW-DF2's tests of this slab with Cl, CO and an adatom, a finer k-mesh than the energies' moved an energy of adsorption by up to 0.02 eV (1.6%), a wider cell (where the site was the same) by 0.01 eV (1.2%), and more held layers by 0.09 eV (7.5%), where the percentages are of those energies' mean size.", "method": "Plane-wave PAW DFT. rev-vdW-DF2 made the structures and vibrations, from starts that learned potentials proposed, and r²SCAN+rVV10, optB88-vdW and RPBE are single points on those structures. optB88-vdW is close kin to rev-vdW-DF2, so their agreement shows little, and RPBE has no dispersion, so it binds large fragments too weakly. A star marks what is adsorbed. Each fragment is alone in its cell on a clean face, where a film that grows is crowded and rough. Energies are electronic, with no zero-point energy unless they say so. The slab is Co36Si72, with its lowest 54 atoms held, in a cell of 1.12 nm² by 27.5 Å, with a dipole correction. Its k-mesh is 2×2 shifted for structures and 3×3 shifted for energies, which are extrapolated from a Gaussian smearing of 0.2 eV. Each energy had a search for lower electronic states. rev-vdW-DF2's also tested for a magnet, and the other methods have spin only where it found one. Free molecules and solids were relaxed in rev-vdW-DF2 too, in cells and meshes of their own, and each method has one cutoff for them and the slab. Atoms count as bonded within 1.22 times the sum of their covalent radii plus 0.1 Å, and hollows of different stacking aren't told apart. Wavenumbers are with the slab held still, so by the reduced mass the stretch of a bond to one of its atoms is too low, by up to about half where that atom is much the lighter.", "search": "The learned potential PET-MAD relaxed 112 starts, which were made by docking it at random sites. It then tried 96 changes to the lowest. Another learned potential relaxed 144 more starts. DFT relaxed 4 of the proposed structures.", "known_errors": ["Against 9 binding energies of H, O and small molecules on Ru, Rh and Ir, derived from measurements, the mean absolute error was 0.33 eV (29% of the mean size) in rev-vdW-DF2, 0.49 (43%) in r²SCAN+rVV10, 0.33 (29%) in optB88-vdW and 0.29 (25%) in RPBE. In rev-vdW-DF2, all of them were too strong. RPBE's error is mostly that of NH₃ and two alkanes, which it binds too weakly or not at all. In rev-vdW-DF2, 7 differences between them of over 0.2 eV (0.61 on average) were 25% off, and 100% had the right sign. So rev-vdW-DF2 missed our pass mark (0.2 eV and 25%, with differences under 50% off and 85% right in sign). Trends between faces are barely tested. No measured case had a halogen, a precursor or a large ligand, or was on Mo or a compound.", "A random 75 early fragments were searched again, about three times as hard and from another seed. In rev-vdW-DF2 that found a state over 0.1 eV lower (3% of a mean formation energy) in 6 of them, by at most 0.8 eV. The larger ones among them had had about 50 to 65 starts on PET-MAD, where later ones have 112."], "first_starts_that_became_something_else_on_PET-MAD": {"cyclo[C(CH3)N(CH3)N(CH3)]*": 4, "CH3CNCH3* + CH3N*": 1}, "formation_energy_eV": {"reaction": "4 CH4(g) + 2 NH3(g) → Me-amd* + 6.5 H2(g)", "rev-vdW-DF2": 3.01, "r²SCAN+rVV10": 3.33, "optB88-vdW": 2.93, "RPBE": 5.01, "range": "2.08 eV, 58% of their mean size (0.40 eV without RPBE)", "signs": "agree"}, "in_rev-vdW-DF2": {"bonded": "N to 1 Co; N to 1 Si", "bonds_to_the_slab_Å": {"N5–Co(s)": [2.02], "N11–Si(s)": [1.81]}, "own_bonds_Å": {"C1–N5": 1.47, "N5–C6": 1.33, "C6–C7": 1.5, "C6–N11": 1.35, "N11–C12": 1.46}, "bader_charge_e": -0.65, "bader_charges_e": {"C1": 0.31, "N5": -1.1, "C6": 1.02, "C7": 0.02, "N11": -1.42, "C12": 0.33}, "work_function_eV": {"clean": 5.15, "with_it": 3.79}, "d_band_centre_of_the_bonded_atoms_when_clean_eV": -1.26, "largest_move_of_a_slab_atom_Å": 0.34, "poses_and_their_eV_above_it_on_the_structures_mesh": [["N to 1 Co; N to 1 Si", 0.0], ["N to 1 Si; N to 1 Co and 1 Si", 0.05], ["N to 1 Si (×2)", 0.24], ["N to 1 Si (×2)", 0.28]], "structure_Å": "C1 0.00 0.00 2.41; H2 0.01 -0.83 1.70; H3 0.89 -0.10 3.05; H4 -0.90 -0.11 3.04; N5 0.00 1.27 1.68; C6 0.00 2.37 2.43; C7 0.00 2.28 3.93; H8 -0.86 1.70 4.28; H9 0.90 1.75 4.28; H10 -0.03 3.26 4.40; N11 0.00 3.57 1.82; C12 0.00 4.82 2.58; H13 0.90 4.92 3.21; H14 -0.91 4.92 3.20; H15 0.00 5.66 1.87; Co(s) 0.00 1.34 -0.33; Si(s) 0.00 3.61 0.02"}, "run_times": ["a search for a fragment's poses with the learned potential PET-MAD (123 atoms): 1,601 s on 16 vCPUs (AMD EPYC).", "relaxations with a learned potential, and not DFT (123 atoms): 25 s on one shared H100.", "rev-vdW-DF2 relaxation of a slab, 5 runs (108 to 123 atoms): 32 to 359 s each on 16 vCPUs (AMD EPYC).", "rev-vdW-DF2 single point on a slab, with a search for lower electronic states, 4 runs (108 to 123 atoms): 19 to 440 s each on 16 vCPUs (AMD EPYC).", "r²SCAN+rVV10 single point on a slab, with a search for lower electronic states, 2 runs (108 to 123 atoms): 115 to 378 s each on 16 vCPUs (AMD EPYC).", "optB88-vdW single point on a slab, with a search for lower electronic states, 2 runs (108 to 123 atoms): 45 to 119 s each on 16 vCPUs (AMD EPYC).", "RPBE single point on a slab, with a search for lower electronic states, 2 runs (108 to 123 atoms): 34 to 62 s each on 16 vCPUs (AMD EPYC).", "rev-vdW-DF2 force constants of an adsorbate by finite differences in the DFT code, 3 runs (123 atoms): 604 to 1,223 s each on 16 vCPUs (AMD EPYC)."]}